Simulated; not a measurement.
{"formula": "Mn2PdCl8", "space_group": "C2/m", "property": "refractive index and optical absorption", "method": {"name": "r²SCAN+U+rVV10 by independent particles, moved to HSE06's gap, without excitons, local fields, phonons or spin–orbit coupling", "program": "dft", "known_error": "We have no test on magnets, and in our tests on 54 other crystals with direct gaps over 1.2 eV, it missed the refractive index measured below the gap by 3% on average."}, "notes": ["The onsets share the error of HSE06's gap. In our tests on 44 magnetic insulators of 3d metals, HSE06 missed the measured gap, mostly an edge of absorption, by 0.7 eV on average, and was usually too wide.", "Coordinates of k are in the reciprocal axes of the conventional cell.", "The remaining notes are on the crystal's structure and ground state.", "In our tests on five chlorides and bromides, the gap in r²SCAN with a U was up to 1.5 eV too narrow.", "r²SCAN+U+rVV10 can choose the wrong magnetic order, or give one to a crystal that really has none."], "caution": "Some of these results are doubtful; see the notes after them.", "values": {"refractive_index_at_long_wavelengths": 2.18, "electronic_permittivity": 4.78, "refractive_index_at_589_nm": 2.46, "refractive_index_at_589_nm_by_polarisation": {"at 39° from c": 3.22, "at 48° from a": 2.5, "along b": 1.98}, "birefringence_at_long_wavelengths": 0.49, "birefringence_at_589_nm": 1.243, "abbe_number": null, "onset_of_direct_absorption_at_1_per_μm_eV": 1.98, "onset_above_band_gap_eV": 0.03, "onset_of_direct_absorption_at_10_per_μm_eV": 2.01, "direct_absorption_at_589_nm_per_μm": 38, "efficiency_of_an_ideal_solar_cell_0.5_μm_thick_by_direct_absorption_percent": 22.8}, "structure": {"cell": {"a": 10.362, "b": 6.765, "c": 8.269, "beta": 99.12}, "sites": [["Mn", "4i", 0.1254, 0, 0.3794], ["Pd", "2a", 0, 0, 0], ["Cl", "4i", 0.1037, 0, 0.6575], ["Cl", "4i", 0.3394, 0, 0.449], ["Cl", "8j", 0.1166, 0.2381, 0.162]], "relaxed_in": "r²SCAN+U+rVV10 (U = 1.7 eV on Mn)", "starting_structure": "a calculated one from the Alexandria database"}, "ground_state": {"method": "r²SCAN+U+rVV10", "program": "dft", "energy_above_hull_meV_per_atom": 135, "magnetic_order": "antiferromagnetic"}, "notes_on_the_results": {"notes": ["Every transition is moved up by 1.08 eV, which makes the least direct gap 1.98 eV, as in HSE06. The band gap in HSE06 is 1.95 eV, and without phonons nothing is absorbed between the two.", "The transition across r²SCAN+U+rVV10's least direct gap, at a point near k = (1, 0.12, −0.48), is weak: its Kane energy 2|p|²/m is 0.05 eV, as a mean over polarisations. No transition at that point up to 3.0 eV higher has a mean Kane energy of 1 eV. But absorption is strong just above that gap, so the transition across the least direct gap doesn't describe the edge.", "Up to 9 eV, the mean ε₂, smoothed by 0.1 eV, has 6 peaks, of which the lowest in energy and the most prominent are 8.5 at 2.1 eV, 2.8 at 3.8 eV, 3.9 at 5.0 eV and 3.5 at 5.7 eV.", "Light of 589 nm lies above the direct gap, so the index there is the real part of a complex one, which we haven't tested and which can change fast with the wavelength. The mean index doesn't rise from 656 nm to 486, where it is 2.91 and 1.87, so it has no Abbe number.", "The mean indices, the absorption, its onsets and the efficiency are from n and k averaged over the three principal polarisations, whose permittivities are the eigenvalues of the complex tensor. The electronic permittivity is the mean of those eigenvalues in the static limit, and so needn't be the mean index squared. At 589 nm the three polarisations have indices of 1.71, 1.98 and 3.68, and coefficients 4πk/λ of 23, 6.4 and 85 per μm. The principal polarisations aren't all linear here, so their indices differ from those of linear ones, which give the birefringence. Where the polarisations differ much, a real film or powder can be far from their mean, depending on its grains' size and orientation. Strong transitions at lower photon energies push at least one polarisation's ε₁ near or below zero there. Local fields and those transitions' lifetimes would move and weaken that resonance, so the values at this wavelength are only rough.", "Sunlight (AM1.5G) offers 15.8 mA/cm² above the band gap of 1.95 eV, of which a film 500 nm thick on a mirror, with no reflection at its front, absorbs 15.1. With only the radiative loss of a perfect absorber with that gap, a film's efficiency would be 22.8%. That is as uncertain as the absorption near the edge.", "The shift exceeds the gap that it corrects, so the strength of the absorption near the edge is uncertain. Where that absorption is strong, the index is uncertain too, even at long wavelengths. In a magnet one shift for all transitions is crude, and those within an ion's own shell, which colour many such crystals, are missing. Local fields would lower the index and the absorption most for light polarised perpendicular to its chains.", "The remaining notes are on the crystal's structure and ground state.", "The crystal's relaxation moved far from the starting structure."]}, "run_times": {"this_property": ["HSE06 single point with band energies (11 atoms, 30 k-points, bands at 8 k-points, spin-polarised): 68 s on 16 vCPUs (Intel Xeon).", "r²SCAN+U+rVV10 single point with independent-particle optics (11 atoms, 144 k-points, 72-point k-mesh for the optics, 119 bands, k·p interpolation between the k-points, spin-polarised): 49 s on 16 vCPUs (Intel Xeon).", "r²SCAN+U+rVV10 single point with independent-particle optics (11 atoms, 144 k-points, 1 k-point for the optics, 33 empty bands, spin-polarised): 73 s on 16 vCPUs (Intel Xeon).", "Together these used 51 vCPU-minutes."]}}